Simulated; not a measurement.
{"formula": "BaMg2Si2", "space_group": "P4/nmm", "property": "Bader charges", "method": {"name": "r²SCAN, with Bader's analysis of the density", "program": "our DFT code", "known_error": "In our tests on over 100 crystals, our DFT code's and VASP's mean charges of an element differed by 0.01 e in the median, and by about 0.3 e at most, in perchlorates, where our DFT code's match a calculation with all the electrons."}, "notes": ["Sites are numbered by element in the order of the structure's list, and are given only where an element's atoms differ by 0.05 e or more.", "A Bader charge is not an oxidation state: in a salt it's usually smaller, and in an alloy it also counts how the atoms share the space.", "Our own script averages the atoms' charges, and gives any maximum of the density on a bond between two like atoms of a non-metal or metalloid to those atoms.", "Electrons between the atoms, as in an electride, count as an atom's unless the density has a maximum there."], "structure": {"origin_choice": 2, "cell": {"a": 4.653, "c": 22.255}, "sites": [["Ba", "2c", 0.25, 0.25, 0.1273], ["Ba", "2c", 0.25, 0.25, 0.6201], ["Mg", "2a", 0.75, 0.25, 0], ["Mg", "2c", 0.25, 0.25, 0.4363], ["Mg", "4f", 0.75, 0.25, 0.2492], ["Si", "2b", 0.75, 0.25, 0.5], ["Si", "2c", 0.25, 0.25, 0.3144], ["Si", "2c", 0.25, 0.25, 0.8219], ["Si", "2c", 0.25, 0.25, 0.9314]], "relaxed_in": "r²SCAN", "starting_structure": "a guess, made by putting other elements into another crystal's structure, and relaxing or resizing it with learned potentials"}, "values": {"mean_charges_e": {"Ba": 1.2, "Mg": 1.5, "Si": -2.1}, "charges_of_unlike_sites_e": {"Si1": -1.62, "Si2": -2.73, "Si3": -1.98, "Si4": -2.06}, "mean_basin_volumes_Å3": {"Ba": 27.6, "Mg": 7.4, "Si": 39.0}}, "ground_state": {"method": "r²SCAN", "program": "our DFT code", "energy_above_hull_meV_per_atom": 24, "magnetic_order": "none"}, "notes_on_the_results": {"notes": ["The remaining notes are on the crystal's structure and ground state.", "The crystal lies 24 meV per atom above another structure of this formula, a measured one (COD 7222654) in space group I4/mmm."]}, "run_times": {"this_property": ["Our DFT code, r²SCAN single point with Bader charges (20 atoms, 256 k-points): 17 s on 16 vCPUs (AMD EPYC)."]}}